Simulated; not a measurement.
{"formula": "Mg6IrAg2", "space_group": "P-3m1", "property": "plasma frequency and Fermi velocity", "method": {"name": "r²SCAN", "program": "The DFT code and BoltzTraP2 26.3.1", "known_error": "In our tests on 28 metals, its plasma frequencies missed the measured ones by 13% in the median and were mostly too high, most of all in the magnets Fe and FeSn, at 1.7 and 2.6 times the measured."}, "notes": ["BoltzTraP2 interpolated the bands from 429 irreducible k-points. The sums over the Fermi surface are at 300 K, without spin–orbit coupling. The plasma frequency is Drude's, unscreened. All electrons are taken to have one mean free path λ, which isn't calculated. Correlations that make electrons heavier are left out."], "structure": {"cell": {"a": 4.667, "c": 8.725}, "sites": [["Mg", "2c", 0, 0, 0.3005], ["Mg", "2d", "1/3", "2/3", 0.085], ["Mg", "2d", "1/3", "2/3", 0.4431], ["Ir", "1a", 0, 0, 0], ["Ag", "2d", "1/3", "2/3", 0.7674]], "relaxed_in": "r²SCAN", "starting_structure": "a calculated one from the Alexandria database"}, "values": {"plasma_frequency_eV": 6.03, "rms_fermi_velocity_1e5_m_per_s": 8.52, "resistivity_times_mean_free_path_1e-16_ohm_m2": 11.9, "lowest_plasma_frequency_eV": 5.74, "highest_plasma_frequency_eV": 6.16, "resistivity_times_mean_free_path_along_best_axis_1e-16_ohm_m2": 11.5, "resistivity_times_mean_free_path_along_worst_axis_1e-16_ohm_m2": 12.8}, "ground_state": {"method": "r²SCAN", "program": "dft", "energy_above_hull_meV_per_atom": 100, "magnetic_order": "none"}, "notes_on_the_results": {"notes": ["The plasma frequency is 6.16 eV in the ab plane and 5.74 along c, with a root mean square of 6.03. On their own k-mesh, these sums have 0.35 states per eV and atom at the Fermi level.", "The resistivity times λ is 11.5 × 10⁻¹⁶ Ω m² in the ab plane and 12.8 along c, with a harmonic mean of 11.9."]}, "run_times": {"this_property": ["r²SCAN single point with band energies (9 atoms, 375 k-points, bands at 69 k-points): 17 s on 4 vCPUs (Intel Xeon).", "r²SCAN single point with band energies, 4 runs (9 atoms, 375 k-points): from 7 s (bands at 161 k-points) to 15 s (bands at 320 k-points) on 16 vCPUs, summing to 38 s.", "BoltzTraP2, band interpolation and Boltzmann transport, 3 runs (9 atoms, 6 bands): from 8 s (69 irreducible k-points) to 12 s (429 irreducible k-points) on 4 vCPUs (AMD EPYC), summing to 30 s.", "Together these used 13 vCPU-minutes."]}}